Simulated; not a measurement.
{"formula": "Cs2NaHoCl6", "space_group": "Fm-3m", "property": "infrared spectrum", "method": {"name": "r²SCAN+rVV10, from the harmonic vibrations at Γ and the Born charges, with the response to a field in r²SCAN", "program": "our DFT code", "known_error": "In our tests of r²SCAN on 200 measured infrared and Raman lines of 41 crystals, half of the frequencies were within 1.6% and nine in ten within 7%, soft ones worst, but no intensity was compared with a measurement; none of those tests used our PAW files with 4f in the core."}, "notes": ["By symmetry, the optical modes are A1g + Eg + 2T2g, seen in Raman spectra alone; 4T1u, seen in infrared spectra alone; and T1g + T2u, seen in neither.", "Only a few kinds of bond are examined in naming a mode's motion, so it may also stretch others.", "The lines are at their harmonic, transverse frequencies. Stability away from Γ wasn't calculated. Intensities are areas, averaged over directions and for a mole of the formula as it's written. A relative one has the largest as 100, and is null where symmetry forbids the line. Only the main shares of the kinetic energy are given.", "The remaining notes are on the crystal's structure and ground state.", "Ho is calculated as trivalent, with its 4f electrons held in the core, so their moment and levels are left out. Its PAW file is pslibrary's, regenerated with an added f projector that was set by agreement with VASP.", "The gap in r²SCAN+rVV10 is usually too narrow, but the 4f levels that are left out, above all Pr's and Tb's, can really lie inside a wide gap, and make the real one narrower still."], "values": {"infrared_active_lines": 4, "strongest_line_cm-1": 262, "its_intensity_km_per_mol": 776, "total_intensity_km_per_mol": 1301, "highest_polar_longitudinal_frequency_cm-1": 296, "lines": [{"frequency_cm-1": 28, "symmetry": "T1g", "relative_intensity": null, "raman_active": false, "kinetic_energy": "Cl 100%", "motion": "turns HoCl₆ groups"}, {"frequency_cm-1": 48, "symmetry": "T2g", "relative_intensity": null, "raman_active": true, "kinetic_energy": "Cs 100%"}, {"frequency_cm-1": 56, "symmetry": "T1u", "relative_intensity": 12, "raman_active": false, "kinetic_energy": "Cs 60%, Ho 20%, Cl 17%"}, {"frequency_cm-1": 82, "symmetry": "T2u", "relative_intensity": null, "raman_active": false, "kinetic_energy": "Cl 100%", "motion": "bends HoCl₆ groups"}, {"frequency_cm-1": 105, "symmetry": "T1u", "relative_intensity": 54, "raman_active": false, "kinetic_energy": "Cl 70%, Ho 24%", "motion": "bends HoCl₆ groups"}, {"frequency_cm-1": 128, "symmetry": "T2g", "relative_intensity": null, "raman_active": true, "kinetic_energy": "Cl 100%", "motion": "bends HoCl₆ groups"}, {"frequency_cm-1": 186, "symmetry": "T1u", "relative_intensity": 1, "raman_active": false, "kinetic_energy": "Na 81%, Ho 18%"}, {"frequency_cm-1": 240, "symmetry": "Eg", "relative_intensity": null, "raman_active": true, "kinetic_energy": "Cl 100%", "motion": "stretches Ho–Cl antisymmetrically"}, {"frequency_cm-1": 262, "symmetry": "T1u", "relative_intensity": 100, "raman_active": false, "kinetic_energy": "Cl 80%", "motion": "stretches Ho–Cl antisymmetrically"}, {"frequency_cm-1": 299, "symmetry": "A1g", "relative_intensity": null, "raman_active": true, "kinetic_energy": "Cl 100%", "motion": "stretches Ho–Cl symmetrically"}]}, "structure": {"cell": {"a": 10.611}, "sites": [["Cs", "8c", 0.25, 0.25, 0.25], ["Na", "4a", 0, 0, 0], ["Ho", "4b", 0.5, 0.5, 0.5], ["Cl", "24e", 0.2548, 0, 0]], "relaxed_in": "r²SCAN+rVV10", "starting_structure": "a calculated one from the Materials Project"}, "ground_state": {"method": "r²SCAN+rVV10", "program": "our DFT code", "energy_above_hull_meV_per_atom": 0, "magnetic_order_without_4f_moments": "none"}, "notes_on_the_results": {"notes": ["The Born charges, as means over directions and each element's atoms, are 1.31 for Cs, 1.24 for Na, 3.41 for Ho and −1.21 for Cl. A line's dipole needn't follow from the mean Born charges, since their principal values run from −1.85 to −0.89 for Cl. A flat surface's strongest phonon polariton, at which the permittivity is −1, lies at 286 cm⁻¹."]}, "run_times": {"this_property": ["Our DFT code, r²SCAN+rVV10 finite-difference Γ-point phonons with their ground state (10 atoms, 3×3×3 k-mesh): 4.3 min on 16 vCPUs (AMD EPYC).", "Our DFT code, r²SCAN DFPT permittivity and Born charges with their ground state (10 atoms, 3×3×3 k-mesh, 4×4×4 k-mesh for the field's response in a reduced basis, 10×10×10 k-mesh for the sum of the electric susceptibility): 2.6 min on 4 vCPUs (AMD EPYC).", "Together these used 80 vCPU-minutes."]}}